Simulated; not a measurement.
{"formula": "Ba4PI2Br", "space_group": "P2/m", "property": "orbital make-up of the electronic states", "method": {"name": "r²SCAN+rVV10, with Löwdin's projections of the states", "program": "our DFT code", "known_error": "In our tests on 61 crystals, our DFT code and VASP agreed within 0.05 eV on a centre and 1 point on a share nine times in ten, but another choice of orbitals often changes a share by 10 to 60% of itself, and typically moves a centre by 0.1 eV, or by 0.3 for an early metal's d and 0.7 for a metal's p."}, "notes": ["Our DFT code projects the states on free atoms' orbitals, made orthogonal by Löwdin's method, and our own script averages over energy, so counts and shares are approximate.", "A shell's centre is the mean energy of the middle 80% of its filled states, over all its element's atoms, and its marks are the means around their 10% and 90% points. Its count includes its share of the bonds, so a formally empty shell has one too.", "Energies are from the Fermi level, and states are counted down to −17 eV. A shell may have gaps between its marks, so its centre is a mean and needn't be a level. Weight in a distant band can pull a mark far out, and the centre too.", "Densities of states are of both spins, and are converged to about 5%, except beside narrow peaks and in dips. Those at the Fermi level are averaged over about 0.1 eV, so beside a steep edge they take in its tail.", "The rest of the states lies in shells that aren't named, such as most elements' outer s, or in no orbital, as between the atoms. Most metals' empty p shells aren't projected on, so their neighbours' counts and shares take in part of that weight.", "The empty d shell of Ba is projected on for the shares, and not for the counts.", "The d shell of Ba is wide enough to take in part of the neighbours' states, so its weight at the Fermi level can be too high.", "These states are calculated without spin–orbit coupling, which would split Ba 5p, Br 4p and I 5p."], "values": {"filled_shells": {"Ba 5p": {"electrons_per_atom": 6.0, "centre_eV": -14.82, "lower_mark_eV": -15.2, "upper_mark_eV": -14.4}, "P 3p": {"electrons_per_atom": 4.9, "centre_eV": -2.29, "lower_mark_eV": -2.9, "upper_mark_eV": -2.1}, "I 5p": {"electrons_per_atom": 5.7, "centre_eV": -5.47, "lower_mark_eV": -6.0, "upper_mark_eV": -5.0}, "Br 4p": {"electrons_per_atom": 5.7, "centre_eV": -6.39, "lower_mark_eV": -6.6, "upper_mark_eV": -5.9}}, "states_at_the_fermi_level_per_eV_per_atom": 0.42, "mean_states_per_eV_per_atom_in_ranges_from_the_fermi_level": {"−1.5 to 0 eV": 0.17, "−0.3 to 0 eV": 0.44, "0 to 0.3 eV": 0.45, "0 to 1.5 eV": 0.72}, "shares_at_the_fermi_level_percent": {"Ba 5d": 89, "I 5p": 2, "P 3p": 1, "Br 4p": 1, "the rest": 6}, "states_at_the_fermi_level_per_eV_per_atom_of_its_element": {"Ba 5d": 0.75, "P 3p": 0.046, "I 5p": 0.035, "Br 4p": 0.028}}, "structure": {"cell": {"a": 8.159, "b": 4.702, "c": 8.496, "beta": 108.47}, "sites": [["Ba", "2m", 0.242, 0, 0.7787], ["Ba", "2n", 0.222, 0.5, 0.2115], ["P", "1a", 0, 0, 0], ["I", "1f", 0, 0.5, 0.5], ["I", "1g", 0.5, 0, 0.5], ["Br", "1e", 0.5, 0.5, 0]], "relaxed_in": "r²SCAN+rVV10", "starting_structure": "a calculated one from the Alexandria database"}, "ground_state": {"method": "r²SCAN+rVV10", "program": "our DFT code", "energy_above_hull_meV_per_atom": 16, "magnetic_order": "none"}, "notes_on_the_results": {"notes": ["Within 1.5 eV of the Fermi level the density of states, per eV and atom and averaged over about 0.1 eV, is highest (1.04) at +1.45 eV. Unaveraged, it is under 0.002, as in a gap or a very light band, from about −1.96 to −0.96 eV."]}, "run_times": {"this_property": ["Our DFT code, r²SCAN+rVV10 single point with density of states, 2 runs (8 atoms, 200 k-points, 1,008-point k-mesh for the density of states): 24 s to 1.7 min each on 16 vCPUs.", "Of these, the runs added for the analysis of the shells (methods run: r²SCAN+rVV10) used 27 vCPU-minutes.", "Of these, the runs added for the analysis of the Fermi level (methods run: r²SCAN+rVV10) used 6.4 vCPU-minutes.", "A calculation may also rest on runs that weren't added for it."]}}